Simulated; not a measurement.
{"formula": "TaWO5", "space_group": "C2/c", "property": "band gap", "method": {"name": "HSE06, without phonons or spin–orbit coupling", "program": "dft", "known_error": "In our one test on a magnet of a 4d or 5d metal HSE06's gap was about 2 eV wider than the measured one, and in 44 magnetic insulators of 3d metals it missed by 0.7 eV on average."}, "notes": ["Whether the gap is direct is judged in the zone of the magnetic cell, which is twice as large as the crystal's primitive cell and folds its bands.", "Spin–orbit coupling, which is left out, may change this gap.", "An atomic sphere holds only a third to three quarters of a 4d or 5d ion's spin.", "The remaining notes are on the crystal's structure and ground state.", "The gap in r²SCAN+U may be too narrow, but a U on Mo or W can also open a gap in a crystal that is really a metal.", "The magnetic orders were compared without spin–orbit coupling, which is strong on W, and can change which is lowest.", "r²SCAN+U can choose the wrong magnetic order, or give one to a crystal that really has none.", "A U can give moments to a compound with one d electron that really has none, as it does the metal SrVO₃, and VO₂, whose ions really pair."], "caution": "Some of these results are doubtful; see the notes after them.", "values": {"band_gap_eV": 1.42, "gap_type": "indirect", "least_direct_gap_eV": 1.6, "band_gap_with_spin_orbit_eV": null, "sizes_of_the_largest_moments_within_atomic_spheres_μB": {"W": 0.4}}, "structure": {"cell": {"a": 8.409, "b": 6.267, "c": 7.117, "beta": 114.77}, "sites": [["Ta", "4e", 0, 0.4714, 0.25], ["W", "4a", 0, 0, 0], ["O", "4e", 0, 0.1437, 0.25], ["O", "8f", 0.0148, 0.3158, 0.9545], ["O", "8f", 0.244, 0.0287, 0.6309]], "relaxed_in": "r²SCAN+U (U = 3 eV on W)", "starting_structure": "a calculated one from the Alexandria database"}, "ground_state": {"method": "r²SCAN+U", "program": "dft", "energy_above_hull_meV_per_atom": 29, "band_gap_eV": 1.71, "band_gap_with_spin_orbit_eV": 1.7, "magnetic_order": "antiferromagnetic"}, "notes_on_the_results": {"notes": ["HSE06 can hold up moments and open a false gap in a compound of a 4d or 5d metal that is really a metal, as many ruthenates and molybdates are.", "HSE06 with spin–orbit coupling isn't set up here for magnets. The change that the coupling makes in r²SCAN+U would leave a gap of 1.40 eV, but what it does to this partly filled shell there needn't hold in HSE06.", "The remaining notes are on the crystal's structure and ground state.", "Two compounds that might be among its lowest competing phases, W₈O₂₁ (from the Materials Project, space group Pbam, with 116 atoms in its primitive cell) and W₂₅O₇₃ (from the Materials Project, space group P2/c, with 196 atoms in its primitive cell), went uncalculated, so the energy above the hull may be too low."]}, "run_times": {"this_property": ["HSE06 single point with band energies, 2 runs (28 atoms, 24 k-points, bands at 5 k-points, spin-polarised): 3.3 to 3.5 min each on 16 vCPUs (AMD EPYC).", "PBEsol+U single point, 2 runs (28 atoms, 8 k-points, spin-polarised): 7 s each on 4 vCPUs (AMD EPYC).", "PBEsol+U search for the lowest filling of the orbitals (28 atoms, 8 k-points, spin-polarised, light settings): 58 s on 4 vCPUs (AMD EPYC).", "Together these used 1.9 vCPU-hours."]}}